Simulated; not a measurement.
{"formula": "C12H8N4S", "space_group": "C2/c", "property": "orbital make-up of the electronic states", "method": {"name": "r²SCAN+rVV10, with Löwdin's projections of the states", "program": "our DFT code", "known_error": "In our tests on 61 crystals, our DFT code and VASP agreed within 0.05 eV on a centre and 1 point on a share nine times in ten, but another choice of orbitals often changes a share by 10 to 60% of itself, and typically moves a centre by 0.1 eV, or by 0.3 for an early metal's d and 0.7 for a metal's p."}, "notes": ["Our DFT code projects the states on free atoms' orbitals, made orthogonal by Löwdin's method, and our own script averages over energy, so counts and shares are approximate.", "A shell's centre is the mean energy of the middle 80% of its filled states, over all its element's atoms, and its marks are the means around their 10% and 90% points. Its count includes its share of the bonds, so a formally empty shell has one too.", "Energies are from the valence-band top, and states are counted down to −12 eV. A shell may have gaps between its marks, so its centre is a mean and needn't be a level. Weight in a distant band can pull a mark far out, and the centre too.", "The shares of the highest filled and the lowest empty state are means over any states that are degenerate with them. Those within 0.3 eV can differ, since a flatter band nearby can outweigh that state.", "The rest of the states lies in shells that aren't named, such as most elements' outer s, or in no orbital, as between the atoms.", "The remaining notes are on the crystal's structure and ground state.", "In a crystal of molecules, the gap in r²SCAN+rVV10 was typically 35 to 45% narrower than by G₀W₀ in our tests."], "caution": "Some of these results are doubtful; see the notes after them.", "values": {"filled_shells": {"C 2p": {"electrons_per_atom": 2.8, "centre_eV": -4.94, "lower_mark_eV": -9.9, "upper_mark_eV": -0.9}, "H 1s": {"electrons_per_atom": 0.7, "centre_eV": -5.75, "lower_mark_eV": -10.1, "upper_mark_eV": -2.9}, "N 2p": {"electrons_per_atom": 3.5, "centre_eV": -3.43, "lower_mark_eV": -9.4, "upper_mark_eV": -0.4}, "S 3p": {"electrons_per_atom": 3.8, "centre_eV": -3.42, "lower_mark_eV": -7.5, "upper_mark_eV": -1.1}}, "shares_within_0.3_eV_of_the_valence_band_top_percent": {"C 2p": 55, "N 2p": 36, "H 1s": 2, "S 3p": 1, "the rest": 6}, "shares_within_0.3_eV_of_the_conduction_band_bottom_percent": {"C 2p": 71, "N 2p": 12, "S 3p": 12, "the rest": 4}, "shares_of_the_highest_filled_state_percent": {"C 2p": 47, "N 2p": 42, "H 1s": 2, "S 3p": 1, "the rest": 8}, "shares_of_the_lowest_empty_state_percent": {"C 2p": 72, "S 3p": 13, "N 2p": 12, "the rest": 3}}, "structure": {"cell": {"a": 26.332, "b": 5.685, "c": 6.838, "beta": 104.65}, "sites": [["C", "8f", 0.0447, 0.1493, 0.2429], ["C", "8f", 0.0984, 0.1992, 0.2364], ["C", "8f", 0.1131, 0.4177, 0.175], ["C", "8f", 0.1375, 0.0279, 0.2957], ["C", "8f", 0.1649, 0.4525, 0.1713], ["C", "8f", 0.2005, 0.2685, 0.228], ["H", "8f", 0.0843, 0.4428, 0.6314], ["H", "8f", 0.1276, 0.1406, 0.8508], ["H", "8f", 0.1779, 0.3802, 0.6252], ["H", "8f", 0.241, 0.2916, 0.2218], ["N", "8f", 0.0253, 0.0634, 0.7461], ["N", "8f", 0.1872, 0.06, 0.2912], ["S", "4e", 0, 0.3697, 0.25]], "relaxed_in": "r²SCAN+rVV10", "starting_structure": "a measured one from the Crystallography Open Database"}, "ground_state": {"method": "r²SCAN+rVV10", "program": "our DFT code", "energy_above_hull_meV_per_atom": 266, "magnetic_order": "none"}, "notes_on_the_results": {"notes": ["What a shell has below the lowest energy that is counted, as in the 2s bands of N, O and F, is left out, so its count can be short. That limit may run through a band here, so the marks and centres of H 1s may depend on it.", "The remaining notes are on the crystal's structure and ground state.", "Its volume ends 6% smaller than in the measured structure from which it began. The calculation leaves out thermal and zero-point expansion."]}, "run_times": {"this_property": ["Our DFT code, r²SCAN+rVV10 single point with density of states (50 atoms, 100 k-points, 900-point k-mesh for the density of states): 1.7 min on 16 vCPUs (AMD EPYC)."]}}